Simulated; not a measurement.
{"formula": "Co3PtAl4", "space_group": "P4/mmm", "property": "orbital make-up of the electronic states", "method": {"name": "r²SCAN, with Löwdin's projections of the states", "program": "our DFT code", "known_error": "In our tests on 61 crystals, our DFT code and VASP agreed within 0.05 eV on a centre and 1 point on a share nine times in ten, but another choice of orbitals often changes a share by 10 to 60% of itself, and typically moves a centre by 0.1 eV, or by 0.3 for an early metal's d and 0.7 for a metal's p."}, "notes": ["Our DFT code projects the states on free atoms' orbitals, made orthogonal by Löwdin's method, and our own script averages over energy, so counts and shares are approximate.", "A shell's centre is the mean energy of the middle 80% of its filled states, over all its element's atoms, and its marks are the means around their 10% and 90% points. Its count includes its share of the bonds, so a formally empty shell has one too.", "Energies are from the Fermi level, and states are counted down to −12 eV, or −17 for Al 3p. A shell may have gaps between its marks, so its centre is a mean and needn't be a level. Weight in a distant band can pull a mark far out, and the centre too.", "Densities of states are of both spins, and are converged to about 5%, except beside narrow peaks and in dips. Those at the Fermi level are averaged over about 0.1 eV, so beside a steep edge they take in its tail.", "The rest of the states lies in shells that aren't named, such as most elements' outer s, or in no orbital, as between the atoms. Most metals' empty p shells aren't projected on, so their neighbours' counts and shares take in part of that weight.", "These states are calculated without spin–orbit coupling, which would split Pt 5d.", "The remaining notes are on the crystal's structure and ground state.", "r²SCAN puts the magnetic metals Cr, Fe and Co too low in energy beside many of their compounds, so one that has been made can seem unstable, most of all where that element is among its competing phases.", "r²SCAN can give a metal moments that are too large, or that the real one lacks, and can choose the wrong order."], "caution": "The crystal's structure or ground state is in some doubt; see the notes after the results.", "values": {"filled_shells": {"Pt 5d": {"electrons_per_atom": 9.0, "centre_eV": -4.77, "lower_mark_eV": -7.2, "upper_mark_eV": -2.4}, "Co 3d": {"electrons_per_atom": 8.1, "centre_eV": -2.11, "lower_mark_eV": -4.0, "upper_mark_eV": -1.0}, "Al 3p": {"electrons_per_atom": 2.3, "centre_eV": -4.67, "lower_mark_eV": -8.7, "upper_mark_eV": -1.5}}, "states_at_the_fermi_level_per_eV_per_atom": 0.24, "mean_states_per_eV_per_atom_in_ranges_from_the_fermi_level": {"−1.5 to 0 eV": 0.75, "−0.3 to 0 eV": 0.24, "0 to 0.3 eV": 0.29, "0 to 1.5 eV": 0.41}, "shares_at_the_fermi_level_percent": {"Co 3d": 48, "Al 3p": 26, "Pt 5d": 11, "the rest": 14}, "states_at_the_fermi_level_per_eV_per_atom_of_its_element": {"Pt 5d": 0.22, "Co 3d": 0.31, "Al 3p": 0.13}}, "structure": {"cell": {"a": 2.889, "c": 11.72}, "sites": [["Pt", "1a", 0, 0, 0], ["Co", "1b", 0, 0, 0.5], ["Co", "2g", 0, 0, 0.2572], ["Al", "2h", 0.5, 0.5, 0.1429], ["Al", "2h", 0.5, 0.5, 0.3806]], "relaxed_in": "r²SCAN", "starting_structure": "a guess, made by putting other elements into a known structure and scaling its cell"}, "ground_state": {"method": "r²SCAN", "program": "our DFT code", "energy_above_hull_meV_per_atom": 33, "magnetic_order": "antiferromagnetic"}, "notes_on_the_results": {"notes": ["Within 1.5 eV of the Fermi level the density of states, per eV and atom and averaged over about 0.1 eV, is highest (1.70) at −1.45 eV. It stays above half of that from −2.33 to −0.93 eV, which reaches beyond those 1.5 eV. Within 1.5 eV of the Fermi level it is lowest (0.24) at −0.25 eV.", "The remaining notes are on the crystal's structure and ground state.", "In its magnetic order, a distortion strains the crystal by up to 2.1%, which is averaged out in the structure that is given."]}, "run_times": {"this_property": ["Our DFT code, r²SCAN single point with density of states (16 atoms, 252 k-points, 1,584-point k-mesh for the density of states, spin-polarised): 2.3 min on 16 vCPUs (Intel Xeon)."]}}